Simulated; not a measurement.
{"formula": "AgHgVO4", "space_group": "C2", "property": "large polarons", "method": {"name": "r²SCAN, by Fröhlich's model and Feynman's solution of it, from the band masses, the Born charges and the vibrations at Γ", "program": "dft", "known_error": "In our tests on six simple semiconductors and halides, the electrons' coupling lay within 20% of the value that follows from measurements in five (listed by Devreese, arXiv:cond-mat/0004497) and was half of it in CuCl (whose measured phonon we took from memory), and holes, edges of d or f bands and compounds of Pb, Bi or Po weren't tested."}, "notes": ["The values leave out spin–orbit coupling.", "The remaining notes are on the crystal's structure and ground state.", "A real form can lie above another if it is made at high pressure or temperature. DFT can also misrank two forms, as r²SCAN puts rutile above anatase, and hcp Co above bcc.", "r²SCAN puts Cu's and Ag's filled d levels too high, so such a compound's gap is typically 0.8 to 1.5 eV too narrow, and can close."], "caution": "The crystal's structure or ground state is in some doubt; see the notes after the results.", "values": {"electron_frohlich_coupling": null, "electron_polaron_binding_meV": null, "electron_polaron_mass_m_e": null, "hole_frohlich_coupling": null, "hole_polaron_binding_meV": null, "hole_polaron_mass_m_e": null, "mean_longitudinal_polar_phonon_meV": null}, "structure": {"cell": {"a": 10.321, "b": 5.438, "c": 7.158, "beta": 98.43}, "sites": [["Ag", "4c", 0.1331, 0, 0.2173], ["Hg", "2a", 0, 0.5253, 0], ["Hg", "2b", 0, 0.4858, 0.5], ["V", "4c", 0.187, 0.9894, 0.7283], ["O", "4c", 0.1355, 0.1364, 0.5239], ["O", "4c", 0.117, 0.1157, 0.9029], ["O", "4c", 0.1379, 0.5419, 0.2328], ["O", "4c", 0.1434, 0.6827, 0.7146]], "relaxed_in": "r²SCAN", "starting_structure": "a measured one from the Crystallography Open Database"}, "ground_state": {"method": "r²SCAN", "program": "dft", "energy_above_hull_meV_per_atom": 28, "magnetic_order": "none"}, "notes_on_the_results": {"notes": ["A vibration at Γ is too near zero to tell whether the crystal would distort. It lies at 12i cm⁻¹, and its kinetic energy is 37% O, 29% Ag, 22% Hg and 12% V. The model can't be solved with that vibration. ε∞, which doesn't depend on the vibrations, is 5.05.", "The remaining notes are on the crystal's structure and ground state.", "The crystal lies 28 meV per atom above another structure of this formula, one from our own calculations in space group P-1."]}, "run_times": {"this_property": ["r²SCAN DFPT Γ-point phonons, permittivity and Born charges with their ground state (14 atoms, 72 k-points, further k-points of its own for the field's response): 45 s on 16 vCPUs (AMD EPYC).", "r²SCAN DFPT Γ-point phonons with their ground state (14 atoms, 288 k-points): 3.1 min on 16 vCPUs (Intel Xeon).", "r²SCAN single point with band energies, 2 runs (14 atoms, 50 k-points): 14 s (bands at 105 k-points) and 40 s (bands at 393 k-points) on 16 vCPUs.", "r²SCAN single point with band energies (14 atoms, 50 k-points, bands at 1 k-point): 20 s on 4 vCPUs (Intel Xeon).", "Together these used 77 vCPU-minutes."]}}